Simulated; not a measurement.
{"formula": "NaSr3SbO6", "space_group": "R-3c", "property": "orbital make-up of the electronic states", "method": {"name": "r²SCAN, with Löwdin's projections of the states", "program": "our DFT code", "known_error": "In our tests on 61 crystals, our DFT code and VASP agreed within 0.05 eV on a centre and 1 point on a share nine times in ten, but another choice of orbitals often changes a share by 10 to 60% of itself, and typically moves a centre by 0.1 eV, or by 0.3 for an early metal's d and 0.7 for a metal's p."}, "notes": ["Our DFT code projects the states on free atoms' orbitals, made orthogonal by Löwdin's method, and our own script averages over energy, so counts and shares are approximate.", "A shell's centre is the mean energy of the middle 80% of its filled states, over all its element's atoms, and its marks are the means around their 10% and 90% points. Its count includes its share of the bonds, so a formally empty shell has one too.", "What a shell has below the lowest energy that is counted, as in the 2s bands of N, O and F, is left out, so its count can be short.", "Energies are from the valence-band top, and states are counted down to −12 eV, or −17 for Sb 5s. A shell may have gaps between its marks, so its centre is a mean and needn't be a level. Weight in a distant band can pull a mark far out, and the centre too.", "The shares of the highest filled and the lowest empty state are means over any states that are degenerate with them. Those within 0.3 eV can differ, since a flatter band nearby can outweigh that state.", "The empty d shell of Sr is projected on for the shares, and not for the counts.", "The d shell of Sr is wide enough to take in part of the neighbours' states, so its weight in the filled states can be too high.", "These states are calculated without spin–orbit coupling, which would split Sb 5p.", "The remaining notes are on the crystal's structure and ground state.", "The gap in r²SCAN is typically 20 to 30% too narrow, by our tests."], "caution": "Some of these results are doubtful; see the notes after them.", "structure": {"cell": {"a": 9.777, "c": 11.587}, "sites": [["Na", "6a", 0, 0, 0.25], ["Sr", "18e", 0.3511, 0, 0.25], ["Sb", "6b", 0, 0, 0], ["O", "36f", 0.0249, 0.179, 0.4002]], "relaxed_in": "r²SCAN", "starting_structure": "a calculated one from the Materials Project"}, "values": {"filled_shells": {"Sb 5s": {"electrons_per_atom": 0.7, "centre_eV": -6.97, "lower_mark_eV": -8.1, "upper_mark_eV": -6.9}, "Sb 5p": {"electrons_per_atom": 1.1, "centre_eV": -3.7, "lower_mark_eV": -3.8, "upper_mark_eV": -3.5}, "O 2p": {"electrons_per_atom": 5.2, "centre_eV": -1.45, "lower_mark_eV": -3.8, "upper_mark_eV": -0.3}}, "shares_within_0.3_eV_of_the_valence_band_top_percent": {"O 2p": 96, "Sr 4d": 2, "the rest": 2}, "shares_within_0.3_eV_of_the_conduction_band_bottom_percent": {"Sb 5s": 15, "O 2p": 14, "Sr 4d": 9, "the rest": 62}, "shares_of_the_highest_filled_state_percent": {"O 2p": 98, "Sr 4d": 1, "the rest": 2}, "shares_of_the_lowest_empty_state_percent": {"Sb 5s": 14, "O 2p": 10, "Sr 4d": 8, "the rest": 67}}, "ground_state": {"method": "r²SCAN", "program": "our DFT code", "energy_above_hull_meV_per_atom": 0, "magnetic_order": "none"}, "notes_on_the_results": {"notes": ["The rest of the states lies in shells that aren't named, such as most elements' outer s, or in no orbital, as between the atoms. At the conduction-band bottom it is so large that the named shells are a poor description. Most metals' empty p shells aren't projected on, so their neighbours' counts and shares take in part of that weight."]}, "run_times": {"this_property": ["Our DFT code, r²SCAN single point with density of states, 2 runs (22 atoms, 4×4×4 k-mesh, 8×8×8 k-mesh for the density of states): 19 to 26 s each on 16 vCPUs (AMD EPYC).", "Of these, the runs added for the analysis of the shells (methods run: r²SCAN) used 6.9 vCPU-minutes.", "Of these, the runs added for the analysis of the band edges (methods run: r²SCAN) used 5.1 vCPU-minutes.", "A calculation may also rest on runs that weren't added for it."]}}